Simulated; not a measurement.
{"formula": "LiFe2I2Br6", "space_group": "P-1", "property": "magnetic ground state among collinear orders", "method": {"name": "r²SCAN+U+rVV10 (U = 2.5 eV on Fe)", "program": "dft", "known_error": "On oxides and halides with a U in our tests, it told rightly whether a magnet has a net moment or is an antiferromagnet in 158 of 184, missed measured ordered moments by 0.3 μB on average, and gave an order to 10 of 11 that really have none. Its competing phases and elements may have used any of our builds. Put on one zero, their energies agreed within 0.13 meV per atom in nine of ten, but about one magnetic run in fifty ended in another state."}, "notes": ["The moments are spins alone, and a site's is that within a sphere whose radius is about 0.4 of its atom's shortest bond.", "A label such as Br2 counts that element's sites, in the structure's order.", "The values with spin–orbit coupling rest on a further run, with no atom moved and the spins started along c. All the others leave it out.", "In our tests on five chlorides and bromides, the gap in r²SCAN with a U was up to 1.5 eV too narrow."], "caution": "Some of these results are doubtful; see the notes after them.", "values": {"magnetic_order": "antiferromagnetic", "kind_of_order_is_decided_in_this_method": true, "net_moment_μB_per_formula_unit": 0.0, "site_moments_μB": {"Fe": [3.84, -3.84], "I": [0.15, -0.15], "Br2": [0.14, -0.14], "Br3": [0.14, -0.14], "Br1": [0.13, -0.13]}, "with_spin_orbit": {"sizes_of_spin_moments_μB": {"Fe": 3.83, "I": 0.14}}, "without_it_on_the_same_k_points": {"sizes_of_spin_moments_μB": {"Fe": 3.84, "I": 0.15}}, "list_of_orders_from_another_structure_or_filling": [{"order": "spins opposed in all of the Fe–Fe pairs at 5.93 Å and none at 6.49 Å", "energy_meV_per_magnetic_atom": -0.7}, {"order": "parallel spins", "energy_meV_per_magnetic_atom": 0}, {"order": "spins opposed in 2/3 of the Fe–Fe pairs at 5.93 Å and 1/3 at 6.49 Å", "energy_meV_per_magnetic_atom": 18.8}, {"order": "the ground state's order (spins opposed in 1/3 of the Fe–Fe pairs at 5.93 Å and 1/3 at 6.49 Å)", "energy_meV_per_magnetic_atom": 19.0}]}, "structure": {"cell": {"a": 6.636, "b": 6.645, "c": 9.805, "alpha": 90.75, "beta": 91.72, "gamma": 119.94}, "sites": [["Li", "1a", 0, 0, 0], ["Fe", "2i", 0.3546, 0.6784, 0.2297], ["I", "2i", 0.3821, 0.6592, 0.4956], ["Br", "2i", 0.0114, 0.6815, 0.1758], ["Br", "2i", 0.313, 0.9806, 0.831], ["Br", "2i", 0.3478, 0.3406, 0.1532]], "relaxed_in": "r²SCAN+U+rVV10 (U = 2.5 eV on Fe)", "starting_structure": "a calculated one from the Alexandria database"}, "ground_state": {"method": "r²SCAN+U+rVV10", "program": "dft", "energy_above_hull_meV_per_atom": 138}, "notes_on_the_results": {"notes": ["By their coarse meshes of k-points, the list's energies can be several meV off.", "The runs in the list of orders had another structure, spin state or filling of the orbitals than the ground state, so their energies don't measure the coupling of its spins.", "The crystal's relaxation began in space group P-3 with 11 atoms in the primitive cell, and didn't keep that symmetry.", "Spins are parallel out to 5.92 Å, and opposed in all of the Fe–Fe pairs at 5.95 Å and in none at 6.38 Å. The spins form (100) layers 1.7 to 4.1 Å apart, two up and two down.", "This is the lowest state found from nine collinear starts. The list's distances and energies, per Fe, are from rougher runs with fewer k-points, on the structure to which parallel spins first relaxed. With the two compared states relaxed and with the full k-points, this state lies 4.7 meV per Fe below parallel spins. The order that is lowest in the list ends 90 meV per Fe above this one. It seems to lack the change of structure that this one has. So that difference may be no coupling of the spins, and the pattern of the opposed spins is in doubt. The list leaves out further states, from +22 up.", "This order ends lower than in the list, after a relaxation that strains the crystal by up to 2.6% and shifts atoms by up to 0.35 Å.", "Parallel spins gain 86 meV per Fe by a distortion that changes the crystal's symmetry, to which an opposed order led, and the comparison allows for that."]}}